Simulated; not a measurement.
{"formula": "Sr3Au2Al4", "space_group": "C2/m", "property": "plasma frequency and Fermi velocity", "method": {"name": "r²SCAN", "program": "The DFT code and BoltzTraP2 26.3.1", "known_error": "In our tests on 28 metals, its plasma frequencies missed the measured ones by 13% in the median and were mostly too high, most of all in the magnets Fe and FeSn, at 1.7 and 2.6 times the measured."}, "notes": ["BoltzTraP2 interpolated the bands from 713 irreducible k-points. The sums over the Fermi surface are at 300 K, without spin–orbit coupling. The plasma frequency is Drude's, unscreened. All electrons are taken to have one mean free path λ, which isn't calculated. Correlations that make electrons heavier are left out."], "values": {"plasma_frequency_eV": 3.28, "rms_fermi_velocity_1e5_m_per_s": 4.75, "resistivity_times_mean_free_path_1e-16_ohm_m2": 23.8, "lowest_plasma_frequency_eV": 2.22, "highest_plasma_frequency_eV": 4.3, "resistivity_times_mean_free_path_along_best_axis_1e-16_ohm_m2": 14.7, "resistivity_times_mean_free_path_along_worst_axis_1e-16_ohm_m2": 46.6}, "structure": {"cell": {"a": 11.857, "b": 4.43, "c": 9.442, "beta": 108.5}, "sites": [["Sr", "2a", 0, 0, 0], ["Sr", "4i", 0.4008, 0, 0.3093], ["Au", "4i", 0.3222, 0, 0.695], ["Al", "4i", 0.1565, 0, 0.4315], ["Al", "4i", 0.2706, 0, 0.9366]], "relaxed_in": "r²SCAN", "starting_structure": "a calculated one from the Alexandria database"}, "ground_state": {"method": "r²SCAN", "program": "dft", "energy_above_hull_meV_per_atom": 39, "magnetic_order": "none"}, "notes_on_the_results": {"notes": ["The plasma frequency is 4.30 eV along b, 2.98 at 10° from c and 2.22 at 10° from the normal to the bc plane, with a root mean square of 3.28. On their own k-mesh, these sums have 0.48 states per eV and atom at the Fermi level.", "The resistivity times λ is 14.7 × 10⁻¹⁶ Ω m² along b, 27.4 at 9° from c and 46.6 at 9° from the normal to the bc plane, with a harmonic mean of 23.8."]}, "run_times": {"this_property": ["r²SCAN single point with band energies, 5 runs (9 atoms, 240 k-points): from 9 s (bands at 112 k-points) to 21 s (bands at 320 k-points) on 16 vCPUs (AMD EPYC), summing to 78 s.", "BoltzTraP2, band interpolation and Boltzmann transport, 3 runs (9 atoms, 7 bands): from 3 s (112 irreducible k-points) to 4 s (713 irreducible k-points) on 4 vCPUs (AMD EPYC), summing to 11 s.", "Together these used 22 vCPU-minutes."]}}